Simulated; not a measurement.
{"formula": "La2Zn4AlGe3", "space_group": "P-4m2", "property": "plasma frequency and Fermi velocity", "method": {"name": "r²SCAN", "program": "The DFT code and BoltzTraP2 26.3.1", "known_error": "In our tests on 28 metals, its plasma frequencies missed the measured ones by 13% in the median and were mostly too high, most of all in the magnets Fe and FeSn, at 1.7 and 2.6 times the measured."}, "notes": ["BoltzTraP2 interpolated the bands from 1672 irreducible k-points. The sums over the Fermi surface are at 300 K, without spin–orbit coupling. The plasma frequency is Drude's, unscreened. All electrons are taken to have one mean free path λ, which isn't calculated. Correlations that make electrons heavier are left out."], "structure": {"cell": {"a": 4.346, "c": 10.43}, "sites": [["La", "2g", 0, 0.5, 0.2507], ["Zn", "1a", 0, 0, 0], ["Zn", "1b", 0.5, 0.5, 0], ["Zn", "2g", 0, 0.5, 0.6308], ["Al", "1c", 0.5, 0.5, 0.5], ["Ge", "1d", 0, 0, 0.5], ["Ge", "2g", 0, 0.5, 0.8666]], "relaxed_in": "r²SCAN", "starting_structure": "a calculated one from the Alexandria database"}, "values": {"plasma_frequency_eV": 3.87, "rms_fermi_velocity_1e5_m_per_s": 6.58, "resistivity_times_mean_free_path_1e-16_ohm_m2": 23.6, "lowest_plasma_frequency_eV": 2.81, "highest_plasma_frequency_eV": 4.3, "resistivity_times_mean_free_path_along_best_axis_1e-16_ohm_m2": 20.3, "resistivity_times_mean_free_path_along_worst_axis_1e-16_ohm_m2": 35.1}, "ground_state": {"method": "r²SCAN", "program": "dft", "energy_above_hull_meV_per_atom": 36, "magnetic_order": "none"}, "notes_on_the_results": {"notes": ["The plasma frequency is 4.30 eV in the ab plane and 2.81 along c, with a root mean square of 3.87. On their own k-mesh, these sums have 0.26 states per eV and atom at the Fermi level.", "The resistivity times λ is 20.3 × 10⁻¹⁶ Ω m² in the ab plane and 35.1 along c, with a harmonic mean of 23.6."]}, "run_times": {"this_property": ["r²SCAN single point with band energies (10 atoms, 256 k-points, bands at 50 k-points): 28 s on 4 vCPUs (AMD EPYC).", "r²SCAN single point with band energies, 8 runs (10 atoms, 256 k-points): from 13 s (bands at 115 k-points) to 61 s (bands at 1,672 k-points) on 16 vCPUs (AMD EPYC), summing to 4.0 min.", "BoltzTraP2, band interpolation and Boltzmann transport, 5 runs (10 atoms): from 3 s (5 bands, 50 irreducible k-points) to 26 s (6 bands, 1,672 irreducible k-points) on 4 vCPUs (AMD EPYC), summing to 47 s.", "Together these used 68 vCPU-minutes."]}}